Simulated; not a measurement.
{"formula": "C24H20BNa", "space_group": "I-42m", "property": "piezoelectric response", "method": {"name": "r²SCAN+rVV10, from the Berry phases and stresses of strained cells, the Born charges and the vibrations at Γ, at 0 K, with the response to a field in r²SCAN", "program": "dft", "known_error": "In our tests of r²SCAN on three crystals like wurtzite, d₃₃ was 2 to 20% from the measured one, and a soft crystal's coefficients, or those whose electrons' and atoms' parts largely cancel, can be much further off."}, "notes": ["The remaining notes are on the crystal's structure and ground state.", "The gap in r²SCAN+rVV10 is typically 20 to 30% too narrow, by our tests."], "caution": "Some of these results are doubtful; see the notes after them.", "structure": {"cell": {"a": 11.332, "c": 7.126}, "sites": [["Na", "2a", 0, 0, 0], ["B", "2b", 0, 0, 0.5], ["C", "8i", 0.0804, 0.0804, 0.3584], ["C", "8i", 0.2149, 0.2149, 0.0976], ["C", "16j", 0.0402, 0.1891, 0.2876], ["C", "16j", 0.1063, 0.2557, 0.1613], ["H", "8i", 0.2337, 0.2337, 0.499], ["H", "16j", 0.0445, 0.2231, 0.6661], ["H", "16j", 0.0732, 0.3401, 0.1123]], "relaxed_in": "r²SCAN+rVV10", "starting_structure": "a measured one from the Crystallography Open Database"}, "values": {"largest_longitudinal_e_C_per_m2": null, "largest_longitudinal_d_pC_per_N": null, "largest_shear_d_pC_per_N": null, "size_of_hydrostatic_d_pC_per_N": null, "largest_longitudinal_g_mV_m_per_N": null, "largest_thickness_coupling_k2_percent": null, "largest_shear_thickness_coupling_k2_percent": null, "largest_clamped_film_e31f_C_per_m2": null, "largest_harvesting_figure_GPa": null, "e_C_per_m2": null, "d_pC_per_N": null}, "ground_state": {"method": "r²SCAN+rVV10", "program": "dft", "energy_above_hull_meV_per_atom": 142, "magnetic_order": "none"}, "notes_on_the_results": {"notes": ["No reliable coefficients were found. The lowest vibration at Γ has a frequency of 30i cm⁻¹, which is within its error of zero, so the calculation can't tell whether the crystal would distort. That vibration's kinetic energy is 83% C and 17% H.", "The remaining notes are on the crystal's structure and ground state.", "Its volume ends 7% smaller than in the measured structure from which it began. The calculation leaves out thermal and zero-point expansion."]}, "run_times": {"this_property": ["r²SCAN+rVV10 finite-difference Γ-point phonons with their ground state (46 atoms, 24 k-points): 3.0 min on 16 vCPUs (AMD EPYC).", "r²SCAN DFPT permittivity and Born charges with their ground state (46 atoms, 24 k-points, further k-points of its own for the field's response): 15 s on 16 vCPUs (AMD EPYC).", "Together these used 52 vCPU-minutes."]}}